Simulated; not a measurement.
{"material": "amorphous La₅₃Hf₄₇ oxide", "nominal_atomic_percent": {"Hf": 17.18, "La": 19.38, "O": 63.44}, "how_its_cells_were_made": "The learned potential PET-MAD-S 1.6 cooled 6 melts of about 101 atoms (starting temperature 4200 to 4500 K) at 92 to 99 K/ps, with its pressure corrected to DFT's, to 45% of their starting temperature, and then to 300 K in a few ps. VASP, in r²SCAN+rVV10 without spin, then relaxed each glass's atoms and volume at 0 K. Springs kept the hot anions from pairing. So fast a quench leaves more disorder than a real glass has, and the composition may really crystallise or unmix.", "cell": "Number 5 of 6. One cell's values scatter about the glass's.", "atoms_in_the_cell": {"Hf": 17, "La": 18, "O": 61}, "structure": {"method": "A learned potential's quench, last relaxed in r²SCAN+rVV10 by our DFT code.", "cubic_cell_side_angstrom": 11.286, "positions_angstrom": {"Hf": [[7.11, 6.27, 0.35], [6.27, 2.0, 5.54], [10.56, 4.21, 6.58], [2.83, 7.74, 0.98], [8.62, 8.48, 9.46], [4.5, 10.49, 3.2], [3.64, 1.13, 11.06], [10.69, 8.72, 4.47], [8.32, 9.2, 2.46], [1.59, 4.59, 9.97], [9.76, 4.88, 9.41], [6.82, 1.01, 2.13], [0.25, 7.26, 7.82], [9.11, 11.18, 0.01], [0.67, 3.32, 1.68], [1.05, 10.7, 1.94], [8.9, 3.32, 0.58]], "La": [[9.18, 1.21, 8.12], [2.58, 1.68, 4.24], [9.91, 1.08, 3.98], [1.69, 5.67, 4.14], [4.1, 4.47, 1.2], [2.68, 8.93, 5.86], [3.99, 4.56, 6.52], [5.24, 7.16, 3.56], [6.97, 9.42, 5.98], [4.56, 0.08, 7.86], [5.94, 3.68, 9.34], [7.84, 4.4, 3.41], [10.63, 6.77, 0.9], [1.13, 10.11, 9.82], [7.66, 5.92, 6.65], [5.77, 9.63, 0.17], [1.42, 1.78, 7.61], [4.42, 7.24, 8.95]], "O": [[7.95, 4.36, 10.36], [0.79, 1.41, 2.58], [4.99, 0.08, 10.1], [8.89, 9.15, 0.45], [8.67, 5.32, 1.41], [11.22, 10.42, 3.66], [1.23, 7.94, 4.16], [2.4, 3.57, 2.81], [8.97, 6.63, 10.41], [4.81, 9.31, 4.77], [8.5, 10.52, 9.44], [4.79, 0.75, 1.73], [10.74, 4.17, 11.21], [8.81, 9.76, 4.48], [7.63, 1.87, 3.98], [11.08, 8.61, 6.4], [7.21, 0.59, 6.67], [11.1, 11.01, 0.34], [9.32, 4.78, 5.18], [2.64, 0.09, 6.42], [5.43, 5.57, 10.76], [2.49, 11.0, 0.6], [3.09, 4.54, 8.72], [10.65, 8.56, 9.21], [2.65, 0.81, 9.32], [1.09, 8.65, 1.13], [7.11, 7.28, 4.92], [3.65, 6.56, 5.36], [4.87, 9.13, 7.55], [6.69, 7.9, 10.24], [9.19, 1.81, 10.53], [6.54, 10.28, 2.82], [10.63, 2.18, 6.13], [3.29, 6.39, 2.43], [3.68, 8.56, 10.67], [9.75, 7.82, 2.9], [2.14, 3.29, 5.77], [5.11, 2.41, 7.23], [6.05, 5.41, 2.12], [6.18, 4.02, 5.21], [9.94, 2.89, 2.28], [8.86, 3.67, 7.88], [4.25, 8.88, 1.99], [0.27, 6.09, 9.63], [4.95, 1.0, 4.47], [8.84, 0.03, 2.13], [7.93, 8.12, 7.65], [4.66, 2.83, 10.94], [9.8, 5.99, 7.72], [2.55, 10.69, 3.44], [0.35, 5.2, 2.29], [0.15, 3.71, 8.57], [6.98, 7.84, 1.71], [7.18, 2.87, 1.51], [0.68, 5.7, 6.4], [1.95, 3.08, 0.07], [2.1, 8.03, 8.06], [11.21, 0.3, 8.5], [5.72, 5.5, 7.87], [2.47, 5.99, 11.21], [7.13, 0.29, 0.34]]}}, "density": {"method": "The volume that VASP's r²SCAN+rVV10 gave after the learned potential's quench.", "known_error": "It was 4% from the measured density (root mean square) in 45 oxide glasses and dense films.", "g_per_cm3": 7.52}, "thermal_conductivity": {"method": "Calculated by the harmonic theory of Allen and Feldman, in r²SCAN+rVV10 without spin, by our plane-wave PAW DFT code. That relaxed the cell's atoms again at its volume, to 0.003 eV/Å, and found its force constants by perturbation theory, at 500 eV and Γ. They were interpolated to 4×4×4 wavevectors, with the long-ranged forces of the Born charges. A mode's diffusivity sums its couplings to the others by the heat flux, and we gave that sum's delta function a Gaussian's standard deviation of 0.97 meV, which is four spacings of the lower half of the modes. The modes have Bose–Einstein statistics, and the structure is frozen at every temperature. Anharmonicity, the long free paths of sound waves, any electrons' heat and a film's interfaces are left out.", "known_error": "It usually reads low, and it failed its check on films. For about 55 bulk oxide glasses at room temperature, it gave a median 0.8 of the measured value, and 0.65 to 1.1 for eight in ten. About a quarter of those were measured as diffusivities, which we multiplied by our own heat capacities. For 19 oxide and nitride films the median was 0.8 too, but that range was 0.5 to 1.6, and it predicted the changes between one laboratory's films no better than assuming none. In–Zn and In–Ga–Zn oxides read 0.45 to 0.75, and no oxide of Hf or Zr could be checked. Other temperatures are nearly unchecked, and the cold values can be much lower still, as Si₃N₄'s was at 100 K.", "cautions": ["Some of these results are doubtful; see the notes after them."], "at_300_k_w_per_m_k": 0.733, "along_x_y_and_z_at_300_k_w_per_m_k": [0.713, 0.716, 0.77], "by_temperature_w_per_m_k": {"100 K": 0.403, "150 K": 0.534, "200 K": 0.627, "250 K": 0.69, "300 K": 0.733, "400 K": 0.786, "500 K": 0.814, "600 K": 0.83}, "notes_on_the_results": {"cautions": ["In this cell, the Bragg reflections are near or over our limit for a glass, so there may be some crystalline order."]}}, "dielectric_response": {"method": "Perturbation theory in r²SCAN+rVV10 by our DFT code, on a shifted 2×2×2 mesh, with the ions' part from the harmonic modes at Γ. One soft mode can dominate that part in a cell.", "known_error": "These weren't themselves checked against measurements. In 356 oxide cells both constants were a median 2% above those of a method in VASP, whose static constant erred by about 25% against measured oxides. That one was 1.6 to 1.8 times too high for five of nine films with much La or Zr, and only 0.4 to 0.6 of the four highest measured constants, those of Nb₂O₅, SrTa₂O₆, LaLuO₃ and a bismuth borate.", "electronic_dielectric_constant": 4.19, "static_dielectric_constant": 22.8, "mean_born_charges_e": {"Hf": 4.8, "La": 4.16, "O": -2.57}}, "run_times": ["r²SCAN+rVV10 relaxation, perturbation theory with a field and Allen–Feldman sums in our DFT code (96 atoms): 753 s on 16 vCPUs (AMD EPYC)."]}